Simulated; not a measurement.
{"formula": "RbBi2Br7", "space_group": "P-1", "property": "dielectric response", "method": {"name": "r²SCAN perturbation theory for the field, and r²SCAN+rVV10 finite displacements for the vibrations, at 0 K", "program": "dft", "known_error": "In our tests of r²SCAN on salts of Pb or Bi, without spin–orbit coupling, the static permittivity was typically 17% from the measured one and up to 68% (12 crystals), and no electronic permittivity under 10 was compared with a measurement."}, "notes": ["The indices and the reflectance, at normal incidence, hold well below the gap and above the vibrations, and the polarisability is by Clausius and Mossotti's relation. A single permittivity is a mean over directions, and the single index and the reflectance follow from the mean electronic permittivity. The principal indices are listed lowest first, and the birefringence is their spread.", "Tensors have x along a and y in the plane of a and b, and a Born tensor is that of the atom at its site's listed position, with a row for each direction of the field. An element's sites are numbered in the structure's order.", "The listed frequencies are harmonic, at Γ and transverse, with each degenerate set given once. Stability away from Γ wasn't calculated.", "The remaining notes are on the crystal's structure and ground state.", "Without spin–orbit coupling, the gap in r²SCAN+rVV10 of a compound of Pb, Bi or Po can be far wider than the real one, as it is in PbTe and Bi₂Te₃.", "With spin–orbit coupling a gap in r²SCAN+rVV10 is usually too narrow, so it needn't be nearer the real one than the gap without."], "structure": {"cell": {"a": 7.459, "b": 9.521, "c": 10.451, "alpha": 75.66, "beta": 84.46, "gamma": 76.63}, "sites": [["Rb", "2i", 0.1072, 0.1397, 0.1963], ["Bi", "2i", 0.1897, 0.292, 0.5663], ["Bi", "2i", 0.3715, 0.643, 0.1224], ["Br", "2i", -0.0057, 0.7809, 0.1599], ["Br", "2i", 0.135, 0.6244, 0.5713], ["Br", "2i", 0.2263, 0.0092, 0.5561], ["Br", "2i", 0.2481, 0.4881, 0.947], ["Br", "2i", 0.382, 0.876, 0.9208], ["Br", "2i", 0.3872, 0.3417, 0.328], ["Br", "2i", 0.4541, 0.7987, 0.2986]], "relaxed_in": "r²SCAN+rVV10", "starting_structure": "a calculated one from the Materials Project"}, "values": {"static_permittivity": 12.7, "electronic_permittivity": 4.31, "ionic_permittivity": 8.4, "refractive_index": 2.08, "principal_refractive_indices": [2.041, 2.073, 2.116], "birefringence": 0.075, "reflectance_below_the_gap": 0.123, "electronic_polarisability_Å3_per_formula_unit": 43.8, "static_permittivity_tensor": [[11.7, -0.6, -1.7], [-0.6, 11.1, 2.1], [-1.7, 2.1, 15.3]], "electronic_permittivity_tensor": [[4.23, -0.06, -0.1], [-0.06, 4.3, 0.03], [-0.1, 0.03, 4.41]], "born_charges_e": [{"site": "Rb", "mean": 1.38, "tensor": [[1.32, -0.04, 0.05], [0.12, 1.44, -0.03], [0.01, 0.03, 1.37]]}, {"site": "Bi1", "mean": 4.34, "tensor": [[4.33, -0.57, -0.52], [-0.05, 4.02, -0.16], [0.18, -0.5, 4.67]]}, {"site": "Bi2", "mean": 4.31, "tensor": [[3.95, 0.25, 0.11], [-0.27, 4.42, 0.35], [-0.62, 0.66, 4.57]]}, {"site": "Br1", "mean": -1.61, "tensor": [[-2.17, 0.66, 0.96], [0.65, -0.84, -0.27], [1.04, -0.42, -1.82]]}, {"site": "Br2", "mean": -1.35, "tensor": [[-1.49, 0.37, -0.73], [0.33, -1.73, 0.12], [-0.65, 0.19, -0.83]]}, {"site": "Br3", "mean": -1.23, "tensor": [[-0.51, -0.15, 0.07], [-0.41, -2.46, -0.04], [0.02, 0.1, -0.71]]}, {"site": "Br4", "mean": -1.55, "tensor": [[-1.7, 0.25, -0.03], [0.36, -1.62, -0.88], [0.11, -0.98, -1.34]]}, {"site": "Br5", "mean": -1.16, "tensor": [[-0.65, -0.06, 0.22], [-0.1, -1.22, 0.84], [0.37, 0.79, -1.61]]}, {"site": "Br6", "mean": -1.51, "tensor": [[-1.01, -0.27, 1.17], [-0.24, -0.84, 0.61], [0.9, 0.7, -2.67]]}, {"site": "Br7", "mean": -1.62, "tensor": [[-2.06, -0.43, -1.31], [-0.38, -1.16, -0.55], [-1.37, -0.58, -1.63]]}], "infrared_active_frequencies_cm-1": [27, 31, 34, 39, 41, 44, 47, 50, 52, 54, 60, 61, 68, 73, 77, 89, 94, 104, 110, 116, 131, 134, 146, 154, 161, 190, 198], "permittivity_that_each_adds": [0.53, 0.09, 0.13, 0.36, 0.97, 0.15, 0.09, 0.12, 0.03, 0.44, 0.43, 0.48, 0.15, 0.9, 0.1, 0.62, 0.24, 0.16, 0.36, 0.5, 0.6, 0.19, 0.25, 0.14, 0.3, 0.05, 0.04], "other_optical_frequencies_cm-1": [22, 28, 30, 35, 37, 38, 44, 46, 50, 53, 56, 59, 60, 63, 69, 70, 75, 78, 89, 91, 98, 110, 116, 130, 140, 145, 152, 168, 194, 197], "highest_polar_longitudinal_frequency_cm-1": 206}, "ground_state": {"method": "r²SCAN+rVV10", "program": "dft", "energy_above_hull_meV_per_atom": 6, "magnetic_order": "none"}, "notes_on_the_results": {"notes": ["Of the 8.40 that the ions add to the mean permittivity, 0.97 comes from the vibration at 41 cm⁻¹ (kinetic energy 44% Rb, 41% Br and 16% Bi) and 0.90 from that at 73 cm⁻¹ (79% Br and 19% Bi). The lowest vibration that adds 0.1 or more is at 27 cm⁻¹ (59% Br, 22% Bi and 19% Rb), and adds 0.53. The polar vibrations' mean frequency, weighted by what each adds and taken over inverse squares, is 55 cm⁻¹.", "The lowest optical vibration's kinetic energy is 62% Br, 21% Bi and 17% Rb, and the highest one's 77% Br and 23% Bi.", "The structure's symmetry forbids piezoelectricity."]}, "run_times": {"this_property": ["r²SCAN+rVV10 finite-difference Γ-point phonons with their ground state (20 atoms, 18 k-points): 5.2 min on 16 vCPUs (Intel Xeon).", "r²SCAN DFPT permittivity and Born charges with their ground state (20 atoms, 18 k-points, further k-points of its own for the field's response): 46 s on 16 vCPUs (Intel Xeon).", "Together these used 96 vCPU-minutes."]}}